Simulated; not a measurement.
{"title": "The resistivity that dilute C adds to Cu", "method": "Plane-wave PAW DFT in our DFT code, at 570 eV with a Fermi–Dirac smearing of 0.1 eV. In a small cell of 64 sites, r²SCAN relaxed each defect from one or more shaken starts with no symmetry, and the lowest end was searched for lower electronic and magnetic states in each functional but LAK, which is run without spin, and only where r²SCAN finds no moment. A moment that gains under 0.01 eV is dropped. That form, and up to two within 0.2 eV of it, were then relaxed with their symmetry held in a large cell of 216 sites at the crystal's own lattice, which chose between them. The resistivity is that of a lone defect in the infinite metal, to all orders in the large cell's self-consistent potential (on 3×3×3 k-points), and is averaged over its equivalent sites and orientations. One at.% is one defect for each 100 of the crystal's atoms. PBEsol, RPBE and LAK take the same structure, scaled to their own volume of the crystal. It's the cold, dilute limit, with no phonons, clusters or Kondo effect, and with no spin–orbit coupling unless that is named.", "our tests": "In our r²SCAN tests on about ten symmetric defects in six good metals, a denser mesh or a smearing of 0.04 eV changed the resistivity by at most 2%, and a cell of half the size by at most 4% (or 5% for one very weak scatterer). On 28 impurities' places, about twice as many fresh starts of the same kinds found nothing lower by more than about 0.01 eV, but other kinds of start often did. The functionals' spread is no bound on the error. Every guest between the sites also had a separate search, which began with it in a host atom's place. That found a lower form for about one in twelve, all in compounds, and their records give that form or tell of it. About half of all the guests between the sites also had a wider search in VASP, which led to a form lower than ours for about 4% of them, so some of the rest probably have one too. Where H, B, C, N, O, F, P, S, Cl or Ar stands for a host atom, it was also searched from farther off that site. That found a lower form or pair at about one site in five, as their records say. Other guests had that search only in a few roomy hosts. About 600 of the searched sites also had a wider search in VASP, which led to a still lower form or pair at about 4% of them, so some of the rest probably have one too.", "lab check": "This method passed its lab check on elemental metals. The main method differed from the measured residual resistivities of 67 solutes and vacancies, in 12 elemental metals, by 30% on average, where our limit for passing is 35%. The 6 vacancies were off by a factor of 1.6 on average (5 too high), and the 12 solutes in cobalt by a factor of 1.6 on average (11 too low). The worst was a magnetic solute, too low by a factor of 4.9 in r²SCAN, but within a quarter in three other functionals. The main method differed from 6 less certain values, among them Ru's only two, by a factor of 2.3 on average. We found no measurement for Rh, Ir or a compound.", "host": {"formula": "Cu", "structure": "fcc", "space group": "Fm-3m (225)", "a, b and c in r²SCAN, Å": [3.576, 3.576, 3.576]}, "defects": [{"defect": "C between the sites", "the added resistivity in the dilute limit, in µΩ·cm per at.%, as a mean over directions": {"r²SCAN": 8.23, "PBEsol": 8.11, "RPBE": 8.38, "LAK": 8.59}, "the methods' range, as % of their mean": 6, "that resistivity from the small cell, in r²SCAN": {"relaxed": 8.19}, "the relaxed defect, in r²SCAN": {"nearest atoms' distances from it, Å (and those of their sites in the perfect crystal)": ["6 Cu at 1.91 (1.79)"], "largest move of a host atom, Å": 0.12, "swelling of the crystal at a fixed number of sites, Å³, from the stress": 9.6, "Bader charge, e": -1.01}, "search": {"starts": 3, "of which ended in this form": 3}}, {"defect": "C bound to a vacancy on the Cu site", "the added resistivity in the dilute limit, in µΩ·cm per at.%, as a mean over directions": {"r²SCAN": 8.51, "PBEsol": 8.31, "RPBE": 8.63, "LAK": 8.94}, "the methods' range, as % of their mean": 7, "that resistivity from the small cell, in r²SCAN": {"relaxed": 8.46, "with the host's atoms left on their sites": 8.4}, "the relaxed defect, in r²SCAN": {"nearest atoms' distances from it, Å (and those of their sites in the perfect crystal)": ["4 Cu at 1.89 (1.80)", "1 Cu at 2.04 (2.02)"], "largest move of a host atom, Å": 0.09, "distance from the site's middle, Å": 1.56, "swelling of the crystal at a fixed number of sites, Å³, from the stress": 3.0, "Bader charge, e": -0.89}, "search": {"starts": 4, "of which ended in this form": 4}}], "where it sits": {"about": "Each place's energy over the lowest one's, in eV, with any host atom that it replaces returned to the crystal. Vibrations are left out, and this doesn't say how much dissolves.", "between the sites": {"r²SCAN": 0.0, "PBEsol": 0.0, "RPBE": 0.0}, "bound to a vacancy on the Cu site": {"r²SCAN": 1.02, "PBEsol": 1.11, "RPBE": 0.94}}, "series": ["The resistivity of C between the sites in conductors for wiring", "The resistivity of foreign atoms between the sites of Cu", "The resistivity of C in place of an atom in conductors for wiring", "The resistivity of foreign atoms on the Cu site of Cu"], "structures, in r²SCAN": {"crystal": {"primitive vectors, Å": [[0.0, 1.7879, 1.7879], [1.7879, 0.0, 1.7879], [1.7879, 1.7879, 0.0]], "atoms, Å": ["Cu 0 0 0"], "supercell, in primitive vectors": [[6, 0, 0], [0, 6, 0], [0, 0, 6]]}, "C between the sites": {"place in the crystal, Å": [1.788, 1.788, 1.788], "nearest atoms, from there": ["C 0 0 0", "Cu 0 0 -1.906", "Cu 0 -1.906 0", "Cu 1.906 0 0", "Cu -1.906 0 0", "Cu 0 1.906 0", "Cu 0 0 1.906", "Cu -1.812 -1.812 -1.812", "Cu 1.812 1.812 -1.812", "Cu 1.812 -1.812 1.812", "Cu 1.812 1.812 1.812", "Cu -1.812 -1.812 1.812", "Cu -1.812 1.812 -1.812", "Cu -1.812 1.812 1.812", "Cu 1.812 -1.812 -1.812"]}, "C bound to a vacancy on the Cu site": {"place in the crystal, Å": [0.0, 0.0, 0.0], "nearest atoms, from there": ["C 0 1.559 0", "Cu -1.775 -1.78 0", "Cu 0 -1.78 1.775", "Cu 0 -1.78 -1.775", "Cu 1.775 -1.78 0", "Cu 1.785 -0.016 1.785", "Cu -1.785 -0.016 -1.785", "Cu -1.785 -0.016 1.785", "Cu 1.785 -0.016 -1.785", "Cu 1.875 1.767 0", "Cu 0 1.767 -1.875", "Cu 0 1.767 1.875", "Cu -1.875 1.767 0", "Cu 0 -3.564 0", "Cu 0 3.594 0", "Cu 0 -0.019 3.594", "Cu -3.594 -0.019 0", "Cu 3.594 -0.019 0", "Cu 0 -0.019 -3.594"]}}, "run_times": ["r²SCAN relaxation of the perfect crystal in our DFT code (1 atoms): 4 s on 8 vCPUs (AMD EPYC).", "r²SCAN relaxations from several starts, without symmetry, in our DFT code, 2 runs (64 to 65 atoms): 634 to 956 s each on 16 vCPUs (AMD EPYC).", "r²SCAN search for lower electronic states in our DFT code, 2 runs (64 to 65 atoms): 280 to 355 s each on 16 vCPUs (AMD EPYC).", "PBEsol stresses of the perfect crystal, for its volume, in our DFT code (1 atoms): 5 s on 8 vCPUs (AMD EPYC).", "PBEsol search for lower electronic states in our DFT code, 2 runs (64 to 65 atoms): 91 to 173 s each on 16 vCPUs (AMD EPYC).", "RPBE stresses of the perfect crystal, for its volume, in our DFT code (1 atoms): 6 s on 8 vCPUs (AMD EPYC).", "RPBE search for lower electronic states in our DFT code, 2 runs (64 to 65 atoms): 141 to 318 s each on 16 vCPUs (AMD EPYC).", "r²SCAN relaxation in our DFT code, 2 runs (216 to 217 atoms): 84 to 201 s each on 16 vCPUs (AMD EPYC).", "r²SCAN residual resistivity in our DFT code, 5 runs (64 to 217 atoms): 28 to 304 s each on 16 vCPUs (AMD EPYC).", "PBEsol residual resistivity in our DFT code, 2 runs (216 to 217 atoms): 148 to 276 s each on 16 vCPUs (AMD EPYC).", "RPBE residual resistivity in our DFT code, 2 runs (216 to 217 atoms): 199 to 240 s each on 16 vCPUs (AMD EPYC).", "LAK stresses of the perfect crystal, for its volume, in our DFT code (1 atoms): 6 s on 8 vCPUs (AMD EPYC).", "LAK residual resistivity in our DFT code, 2 runs (216 to 217 atoms): 194 to 330 s each on 16 vCPUs (AMD EPYC).", "r²SCAN single point on the perfect supercell in our DFT code, 2 runs (64 to 216 atoms): 12 to 19 s each on 16 vCPUs (AMD EPYC).", "PBEsol single point on the perfect supercell in our DFT code (216 atoms): 17 s on 16 vCPUs (AMD EPYC).", "RPBE single point on the perfect supercell in our DFT code (216 atoms): 21 s on 16 vCPUs (AMD EPYC).", "r²SCAN stresses of the perfect crystal, for its volume, in our DFT code (1 atoms): 7 s on 8 vCPUs (AMD EPYC)."]}